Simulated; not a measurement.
{"formula": "MgHgSi2P4", "space_group": "I-4", "property": "point defect", "of": {"defect": "Li on Hg's site"}, "method": {"name": "r²SCAN supercell at one k-point, searched from several starting structures in PBEsol, corrected for its size, and set against HSE06's band edges", "program": "VASP 6.6.1, with our DFT code for the band edges and the permittivity, and pydefect 0.10.1 for the correction", "known_error": "Twenty-four acceptors' levels were 0.26 eV from measured ones on average, and mostly too deep; formation energies were 0.5 eV off for Schottky and Frenkel pairs, nearly all in halides, and a like calculation of neutral oxygen vacancies was 0.8 eV off."}, "notes": ["Charges from +1 to −1 were calculated, in a supercell of 48 atoms whose images lie 10.4 Å apart. There, at one mean-value k-point, away from Γ, VASP relaxed nine defect structures with PBEsol, and then, with r²SCAN, the best at each charge that the defect held. A relaxation stops, often at its first step in the second functional, once it is predicted to gain under 4 meV more in the first or 8 meV in the second, and that gain is counted. One that runs out of steps may have up to 50 meV left. The size correction (after Kumagai and Oba) uses a static permittivity of 12.2 to 13.0 by axis.", "Only the nearest neighbours are listed, so longer bonds may be left out.", "The remaining notes are on the crystal's structure and ground state.", "The gap in r²SCAN is typically 20 to 30% too narrow, by our tests."], "values": {"host_band_gap_eV": 2.2, "stable_charges": [0, -1], "transition_levels": [{"charges": "0/-1", "above_valence_band_eV": 0.04, "below_conduction_band_eV": 2.15, "kind": "shallow acceptor"}], "formation_energy_with_fermi_level_at_valence_band_top_eV": {"+1": 1.8, "0": 1.35, "-1": 1.4}, "formation_energy_with_fermi_level_in_mid_gap_eV": 0.3, "growth_for_these_energies": {"favours_the_defect": "most", "chemical_potentials_from_elements_at_0_K_eV": {"Li": -1.36, "Hg": 0.0}, "in_equilibrium_with": ["elemental Hg", "solid MgSiP₂ from the Materials Project", "solid SiP from the Materials Project", "solid Li₃Si₃P₇ from OQMD"]}}, "structure": {"cell": {"a": 5.675, "c": 10.427}, "sites": [["Mg", "2a", 0, 0, 0], ["Hg", "2c", 0, 0.5, 0.25], ["Si", "2b", 0, 0, 0.5], ["Si", "2d", 0, 0.5, 0.75], ["P", "8g", 0.2064, 0.7467, 0.6231]], "relaxed_in": "r²SCAN", "starting_structure": "a calculated one from the Open Quantum Materials Database"}, "ground_state": {"method": "r²SCAN", "program": "our DFT code", "energy_above_hull_meV_per_atom": 0, "magnetic_order": "none"}, "notes_on_the_results": {"notes": ["Aligned by the mean electrostatic potential, HSE06's valence-band top lies 0.30 eV below r²SCAN's, and its conduction-band bottom 0.10 eV above r²SCAN's, whose gap is 1.81 eV with the supercell's settings. These values leave out spin–orbit coupling, which hardly changes the ground state's gap. Unless it is said below, a deep level stays put while those edges move, so its depth changes by that edge's shift.", "The level (0/−1) is shallow: no deeper state of its hole was found by a search that began in PBEsol, and a hydrogen-like model with a calculated band mass of 0.53 free-electron masses binds it by roughly 0.045 eV. No positive state was found to be stable in the gap (though the crossing (+1/−1) lies only 0.20 eV inside the valence band).", "At a charge of −1, it has 4 P at 2.48 Å, where Hg had 4 P at 2.57 Å.", "At a charge of +1 it or the atoms near it can rearrange, but the best such structure that was found misses being stable by 0.44 eV where it comes nearest: it has 4 P at 2.33 to 2.49 Å, where Hg had 4 P at 2.57 Å, and lies 0.5 Å off the site, and one P atom has moved 1.2 Å off its site, and two P have formed a bond of 2.32 Å.", "With the Fermi level less than 0.80 eV below the conduction-band bottom its energy is below zero, so it would form until it had pushed the Fermi level back."]}, "run_times": {"this_property": ["Our DFT code, r²SCAN single point (8 atoms, 4×4×4 k-mesh): 7 s on 4 vCPUs (AMD EPYC).", "Our DFT code, HSE06 single point with band energies (8 atoms, 4×4×4 k-mesh, bands at 6 k-points): 59 s on 16 vCPUs (AMD EPYC).", "Our DFT code, r²SCAN single point with band energies (8 atoms, 5×5×5 k-mesh, bands at 4 k-points): 7 s on 4 vCPUs (AMD EPYC).", "Our DFT code, r²SCAN DFPT Γ-point phonons, permittivity and Born charges with their ground state (8 atoms, 5×5×5 k-mesh, further k-points of its own for the field's response): 32 s on 16 vCPUs (AMD EPYC).", "pydefect, finite-size charge corrections, 12 runs: 2 s each on 4 vCPUs, summing to 24 s.", "Its runs, timed or not, include those on the perfect crystal, and any on an element, but not those behind its hull of competing phases."]}}